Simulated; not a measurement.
{"formula": "Al2BiSb", "space_group": "I-42d", "property": "barrier to an ion's migration", "of": {"ion": "Sb", "charge": -3, "mechanism": "vacancy", "path": "the easiest"}, "method": {"name": "r²SCAN+rVV10 in a supercell, on paths from nudged elastic bands in the learned potential PET-MAD", "program": "The DFT code, with UPET 0.3.1 and ASE 3.30 for the paths", "known_error": "Ions with a charge of over 2, whose supercells err more, weren't tested against measurements, but plain r²SCAN missed 15 measured barriers of other vacancies by 0.12 eV on average."}, "notes": ["The values leave out spin–orbit coupling.", "The remaining notes are on the crystal's structure and ground state.", "The ground state's two gaps alone don't show whether spin–orbit coupling has inverted the bands.", "Without spin–orbit coupling, the gap in r²SCAN+rVV10 of a compound of Pb, Bi or Po can be far wider than the real one, as it is in PbTe and Bi₂Te₃.", "With spin–orbit coupling a gap in r²SCAN+rVV10 is usually too narrow, unless the bands are inverted, so it needn't be nearer the real one than the gap without."], "values": {"barrier_eV": null}, "structure": {"cell": {"a": 6.247, "c": 12.489}, "sites": [["Al", "8d", 0.2591, 0.25, 0.125], ["Bi", "4a", 0, 0, 0], ["Sb", "4b", 0, 0, 0.5]], "relaxed_in": "r²SCAN+rVV10", "starting_structure": "a calculated one from the Alexandria database"}, "ground_state": {"method": "r²SCAN+rVV10", "program": "dft", "energy_above_hull_meV_per_atom": 14, "magnetic_order": "none"}, "notes_on_the_results": {"notes": ["No barrier is given, since with the charge of Sb as a simple ion, the vacancy's supercell has no gap left, so either that isn't its charge or the supercell is too small.", "The search ran in the learned potential PET-MAD, in a supercell of 64 atoms that repeats every 12.5 Å, with the crystal's lattice held. The vacancy is made by removing Sb³⁻, against a uniform background charge. A real vacancy may take a lower charge than that.", "Energies are counted from the vacancy's lowest form, and the potential's values, in the same supercell, are in brackets. Those values and all of the potential's other figures below come from structures that the potential relaxed and DFT didn't. The hop calculated in r²SCAN+rVV10 is one of 4.42 Å along ⟨201⟩, with its saddle at 1.90 eV (2.52).", "DFT's steps broke off before they had settled the saddle at 1.90 eV, so that energy is only the last step's, and is no result. The potential's own energies, on structures that it relaxed and DFT didn't, give 2.52 eV in this supercell. Taken as they stand, DFT's give a path in all three directions at 1.90 eV. That figure comes from a run that broke down, so it is no result.", "In the supercell the potential has 2.52 eV for the saddle that limits its own easiest path, and on the same structures, with no atom moved, a second potential, PET-OMat, has 2.14 eV."]}, "run_times": {"this_property": ["The learned potential PET-MAD, relaxations and nudged elastic bands for a vacancy's hops, then single points of the smaller cell in PET-OMat (63 atoms, at least 1 path, minima and saddles relaxed again with 319 atoms): 3.0 min on 16 vCPUs (AMD EPYC).", "The learned potential PET-MAD, finite-difference Hessian to precondition DFT's steps, 2 runs (63 atoms): 38 to 57 s each on 4 vCPUs.", "r²SCAN+rVV10 single point, 17 runs (63 atoms, 1 k-point, charged cell): 10 to 17 s each on 16 vCPUs (AMD EPYC), summing to 3.5 min.", "Together these used 1.8 vCPU-hours."]}}